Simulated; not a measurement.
{"subject": "Diffusion of one H adatom on Zn(0001)", "series": ["Adatoms on Zn(0001), in which the adatom changes", "H adatoms on metals' close-packed faces, in which the substrate's metal changes"], "substrate": "The cell has Zn₆₄ and one adatom, in 10.38 × 10.38 Å at 60°, and is 22.8 Å high. It was cut from the hcp crystal (a = 2.594 Å in r²SCAN+rVV10, and r²SCAN+rVV10's c/a of 1.881), with close-packed rows along x, and its lowest 32 atoms are held. The clean slab was relaxed in each semilocal method, also from one random shake, which found nothing lower by over 0.02 eV. No other reconstruction was tried, whatever the real face does.", "method": {"r²SCAN+rVV10": "Plane-wave PAW in the DFT code, with a cutoff of 510 eV (the middle of a smooth one), 3 × 3 k-points centred on Γ, Gaussian smearing of 0.15 eV extrapolated to zero, and a dipole correction. Sites and saddles were run without spin, unless a test of each found a lower magnetic state. Each site and saddle is converged to 0.03 eV/Å on DFT's own forces, and each saddle's DFT curvature along its path is negative or nearly zero, unless a doubt says otherwise. Forces had an SCF tolerance of 1e-6 eV an atom, which is looser than the default. Each energy had the default, and the program's search for lower electronic states.", "PBEsol": "Converged in the same way at its own lattice constant (+0.1%), with a cutoff of 510 eV. Its points began at r²SCAN+rVV10's, and it had no search of its own for other sites or paths.", "RPBE": "Converged in the same way at its own lattice constant (+3.2%), with a cutoff of 510 eV. Its points began at r²SCAN+rVV10's, and it had no search of its own for other sites or paths.", "search": "The learned potential PET-MAD-S v1.6.0 and then PET-OMat-S v1.0.0, corrected to this case's 13 r²SCAN+rVV10 points, proposed the structures. From 6 unlike places it found 4 sites and traced 1 path between sites. Exchange with the surface's atoms isn't covered. Every energy here is DFT's, but which sites a saddle joins, and the stability of each point in other directions, rest on that corrected potential.", "left_out": "The energies have no zero-point or thermal part, and no spin–orbit coupling. The cell is neutral, and the surface has no defects but those named."}, "known_errors": ["Against 87 measured barriers on flat faces, mostly of metals, r²SCAN+rVV10's median error is 26% (0.08 eV), more often too high than too low, which misses our mark of 20%. Between cases that share an adatom or a substrate and differ by over 0.1 eV, it has the right order in 169 of 186 pairs, with a mean error of 47% of the mean difference. The measurements have errors too, and those of different laboratories sometimes differ severalfold. On the 67 that all three have, the median errors are 25% in r²SCAN+rVV10, 26% in PBEsol and 19% in RPBE.", "Against 26 measured adsorption energies of metal atoms, nearly all on metals, r²SCAN+rVV10's median error is 26% (0.53 eV; always guessing the measured median gives 15%), and it binds too strongly in 21. That misses our mark of 10%.", "A harder search from other starts, begun on another potential, was made for 24 random cases of this sort. It changed none of 31 barriers by over 0.03 eV, and 2 more had a value in only one of the searches. Rearranged structures are only met by chance, and it met one over 0.1 eV below the usual search's lowest in 1 of those cases. In one its lowest site was 1.6 eV (20%) higher.", "In 15 random cases on flat metals, two more layers with a finer k-mesh and more vacuum changed barriers by a mean of 0.01 eV (2% of their mean size) and at most 0.03 eV, and adsorption energies by a mean of 0.04 eV (1% or less of their mean size) and at most 0.14 eV. In 1 case the larger cell gave no barrier. In one more the two cells' lowest sites were unlike structures, 2.8 eV apart.", "In 11 random cases on flat metals, a wider cell changed barriers by a mean of 0.01 eV (3% of their mean size) and at most 0.07 eV, and adsorption energies by a mean of 0.04 eV (1% of their mean size) and at most 0.11 eV. In one more the two cells' lowest sites were unlike structures, 1.1 eV apart."], "meanings": "An adsorption energy is from the clean slab and the free atom, and is negative where the atom binds. A barrier for hopping is the highest saddle on the lowest route that was found from the adatom's lowest site to a copy of it, less that site's energy. A structure counts as rearranged, and not as a site, if an atom of the slab has left its place, or if the adatom lies over 2 Å below where it would touch the slab from above (by covalent radii).", "energies_eV": {"barrier for hopping, in the easiest direction": {"r²SCAN+rVV10": 0.103, "PBEsol": 0.072, "RPBE": 0.139}, "adsorption energy": {"r²SCAN+rVV10": -1.753, "PBEsol": -1.778, "RPBE": -1.697}}, "agreement_between_methods": ["The barrier for hopping spans 0.067 eV among these 3 methods, or 64% of their mean size.", "The adsorption energy spans 0.081 eV among these 3 methods, or 5% of their mean size.", "They agree on the sign of each energy that more than one of them gives."], "rates_per_second": {"about": "At 25, 100, 250 and 400 °C, for crossing one copy of that saddle from the site that its barrier counts from, by transition-state theory with no tunnelling or recrossing. Every method takes r²SCAN+rVV10's prefactors, which treat the adatom alone, on a held slab, as a quantum harmonic oscillator. The prefactors haven't been checked against measurements, and an error of 0.1 eV in a barrier changes a rate 49-fold at 25 °C and 5.6-fold at 400 °C.", "hopping, in the easiest direction": {"prefactor": "1.3e13, 1.1e13, 1.0e13, 9.5e12 (from vibrations of 8.7, 8.7 and 52.4 THz at the site, and 10.2 and 46.2 THz across the saddle)", "note": "The barrier is under 3 kT from 25 °C in PBEsol, and from 250 °C in r²SCAN+rVV10, and from 400 °C in RPBE. The motion is then no longer by separate hops, and the rate is only a scale.", "r²SCAN+rVV10": "2.3e11, 4.6e11, 1.0e12, 1.6e12", "PBEsol": "7.8e11, 1.2e12, 2.0e12, 2.7e12", "RPBE": "5.7e10, 1.5e11, 4.6e11, 8.6e11", "fastest_over_slowest": "14, 8, 4.4, 3.2"}}, "routes_in_r²SCAN+rVV10": {"barrier for hopping, in the easiest direction": "Routes of this height span the whole plane. On the corrected potential one of them has 2 moves, of 1.5 and 1.5 Å, and advances by (2.6, 0.0) Å."}, "sites_and_saddles_in_r²SCAN+rVV10": {"lowest site": {"nearest_neighbours_A": "1 Zn at 1.56", "height_over_the_clean_slab's_outermost_atom_A": 2.43, "most_displaced_atom_of_the_slab": "Zn, by 0.87 Å", "adatom's_Bader_charge_e": -0.35, "adatom's_Hirshfeld_moment_muB": 0.0, "change_in_the_work_function_eV": 0.59, "atoms_around_the_adatom_A": "H 0.00 0.00 0.00; Zn 0.00 0.00 -1.56; Zn 2.55 0.00 -2.44; Zn 1.27 -2.21 -2.44; Zn -1.28 -2.21 -2.44; Zn 1.27 2.21 -2.44; Zn -2.56 0.00 -2.44; Zn -1.28 2.21 -2.44"}, "saddle of the hop": {"energy_over_the_lowest_site_eV": 0.103, "place": "0.4 Å from a bridge", "nearest_neighbours_A": "1 Zn at 1.60", "height_over_the_clean_slab's_outermost_atom_A": 1.96, "most_displaced_atom_of_the_slab": "Zn, by 0.68 Å", "adatom's_Bader_charge_e": -0.37, "adatom's_Hirshfeld_moment_muB": 0.0, "change_in_the_work_function_eV": 0.34, "adatom's_rough_share_of_the_motion_along_the_path": 0.67, "atoms_around_the_adatom_A": "H 0.00 0.00 0.00; Zn -0.51 -0.82 -1.28; Zn 0.79 1.43 -1.72; Zn 2.14 -0.81 -1.97; Zn -1.79 1.45 -2.04; Zn 0.80 -3.00 -1.97; Zn -3.05 -0.78 -1.96; Zn -1.77 -3.00 -1.93; Zn 0.74 -0.04 -4.04; Zn 3.38 1.45 -1.96; Zn -0.49 3.68 -1.95"}, "other site 1": {"energy_over_the_lowest_site_eV": 0.034, "place": "a bridge", "nearest_neighbours_A": "2 Zn at 1.76", "height_over_the_clean_slab's_outermost_atom_A": 1.69, "most_displaced_atom_of_the_slab": "Zn, by 0.47 Å", "adatom's_Bader_charge_e": -0.4, "adatom's_Hirshfeld_moment_muB": 0.0, "change_in_the_work_function_eV": 0.19, "atoms_around_the_adatom_A": "H 0.00 0.00 0.00; Zn 0.62 -1.12 -1.21; Zn -0.66 1.10 -1.21; Zn 1.95 1.12 -1.81; Zn -2.03 -1.17 -1.73; Zn -0.60 -0.35 -3.70; Zn 3.20 -1.12 -1.68; Zn 0.63 3.33 -1.68; Zn -0.66 -3.34 -1.69; Zn -3.23 1.10 -1.69"}}, "clean_surface": {"work_function_eV": {"r²SCAN+rVV10": 3.97, "PBEsol": 3.94, "RPBE": 3.68}, "top_layer's_d_band_centre_from_the_Fermi_level_eV": {"r²SCAN+rVV10": {"Zn": -7.55}}}, "free_atom": {"moment_muB": {"r²SCAN+rVV10": 1.0, "PBEsol": 1.0, "RPBE": 1.0}}, "run_times": ["r²SCAN+rVV10 relaxation of a bulk metal in the DFT code (2 atoms): 10 s on 8 vCPUs (AMD EPYC).", "r²SCAN+rVV10 relaxation of a clean slab (64 atoms): 138 s on 16 vCPUs (AMD EPYC).", "search for sites and paths on the learned potential PET-MAD-S v1.6.0 (65 atoms): 99 s on 8 vCPUs (AMD EPYC).", "r²SCAN+rVV10 single points that steer the search in the DFT code, 3 runs (65 atoms): 9 to 15 s each on one H100.", "search for sites and paths on the learned potential PET-OMat-S v1.0.0, corrected to the DFT points so far, 3 runs (65 atoms): 66 to 104 s each on 8 vCPUs (AMD EPYC).", "r²SCAN+rVV10 points that settle a minimum, and its search for lower states, in the DFT code, 2 runs (65 atoms): 23 to 29 s each on one H100.", "r²SCAN+rVV10 points that settle a saddle, and its search for lower states, in the DFT code (65 atoms): 27 s on one H100.", "r²SCAN+rVV10 single point of a clean slab, with the search for lower states, in the DFT code (64 atoms): 334 s on 16 vCPUs (AMD EPYC 9755).", "r²SCAN+rVV10 states of a free atom in the DFT code (1 atoms): 43 s on 8 vCPUs (AMD EPYC).", "r²SCAN+rVV10 single points for the adatom's vibrations in the DFT code, 2 runs (65 atoms): 17 to 18 s each on one H100.", "PBEsol relaxation of a bulk metal in the DFT code (2 atoms): 8 s on 8 vCPUs (AMD EPYC).", "PBEsol relaxation of a clean slab, 2 runs (64 atoms): 14 to 156 s each on 16 vCPUs (AMD EPYC).", "PBEsol single point of a clean slab, with the search for lower states, in the DFT code (64 atoms): 13 s on one H100.", "PBEsol states of a free atom in the DFT code (1 atoms): 8 s on 8 vCPUs (AMD EPYC).", "PBEsol points that settle a minimum, and its search for lower states, in the DFT code, 2 runs (65 atoms): 21 to 38 s each on one H100.", "PBEsol points that settle a saddle, and its search for lower states, in the DFT code (65 atoms): 29 s on one H100.", "RPBE relaxation of a bulk metal in the DFT code (2 atoms): 8 s on 8 vCPUs (AMD EPYC).", "RPBE relaxation of a clean slab, 2 runs (64 atoms): 20 to 102 s each on 16 vCPUs (AMD EPYC, Intel Xeon).", "RPBE single point of a clean slab, with the search for lower states, in the DFT code (64 atoms): 16 s on one H100.", "RPBE states of a free atom in the DFT code (1 atoms): 10 s on 8 vCPUs (AMD EPYC).", "RPBE points that settle a minimum, and its search for lower states, in the DFT code, 2 runs (65 atoms): 22 to 23 s each on one H100.", "RPBE points that settle a saddle, and its search for lower states, in the DFT code (65 atoms): 28 s on one H100."]}